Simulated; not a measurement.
{"formula": "Ag2FeI4", "space_group": "I-42m", "property": "altermagnetism and spin splitting", "method": {"name": "r²SCAN+U+rVV10 (U = 2.5 eV on Fe)", "program": "dft", "known_error": "Its classing of a given order agreed with a second analysis for all 137 antiferromagnets in our tests, so it is as sure as the calculated order and structure."}, "notes": ["These values belong to the calculated collinear order, which may well not be the real one, and another order would have others.", "In the calculated order, spins are opposed in half of the Fe–Fe pairs at 6.35 Å and in half at 7.66 Å. The real crystal's pattern can be another.", "The values leave out spin–orbit coupling.", "The remaining notes are on the crystal's structure and ground state.", "In our tests on five chlorides and bromides, the gap in r²SCAN with a U was up to 1.5 eV too narrow.", "With spin–orbit coupling a gap in r²SCAN+U+rVV10 is usually too narrow, so it needn't be nearer the real one than the gap without.", "r²SCAN+U+rVV10 can choose the wrong magnetic order, or give one to a crystal that really has none."], "structure": {"cell": {"a": 6.346, "c": 12.406}, "sites": [["Ag", "4d", 0, 0.5, 0.25], ["Fe", "2a", 0, 0, 0], ["I", "8i", 0.2527, 0.2527, 0.1128]], "relaxed_in": "r²SCAN+U+rVV10 (U = 2.5 eV on Fe)", "starting_structure": "a calculated one, made by putting other elements into a structure from the Materials Project or the Crystallography Open Database and relaxing it with the learned potential PET-OMat"}, "values": {"is_altermagnet": false, "largest_spin_moment_within_a_sphere_μB": 3.6}, "ground_state": {"method": "r²SCAN+U+rVV10", "program": "dft", "energy_above_hull_meV_per_atom": 30, "magnetic_order": "antiferromagnetic"}, "notes_on_the_results": {"notes": ["It isn't an altermagnet, since a translation takes one spin's atoms to the other's, which makes the two spins' bands the same at every k-point. None of the orders that were searched is one."]}}